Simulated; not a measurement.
{"formula": "KScP2O7", "space_group": "P2_1/c", "property": "spin–orbit splittings at the band edges", "method": {"name": "r²SCAN with spin–orbit coupling", "program": "dft", "known_error": "In our tests on 11 semiconductors with no atom heavier than tellurium, r²SCAN's split-off energies were typically 5% under the measured ones (in Carrier and Wei, arXiv:cond-mat/0403409), while its gaps are usually too narrow, and its spin splittings have had only one test against measurement (Sakano et al., arXiv:1205.3005)."}, "notes": ["The bands, and so the gap, were made self-consistent with spin–orbit coupling, with no atom moved.", "The crystal has an inversion, which with time reversal keeps every level twofold, so no band's spins are split.", "Coordinates of k are in the reciprocal axes of the conventional cell.", "The remaining notes are on the crystal's structure and ground state.", "The gap in r²SCAN is typically 20 to 30% too narrow, by our tests."], "values": {"r²SCAN_gap_without_the_coupling_eV": 5.61, "r²SCAN_gap_with_the_coupling_eV": 5.61, "valence_top_at": "zone-boundary point k = (0.5, 0, 0)", "conduction_bottom_at": "near k = (0.25, 0, 0.08)", "valence_spin_splitting_meV": 0, "valence_spin_splitting_coefficient_α_eV_Å": 0, "conduction_spin_splitting_meV": 0, "conduction_spin_splitting_coefficient_α_eV_Å": 0}, "structure": {"cell": {"a": 7.455, "b": 10.42, "c": 8.399, "beta": 106.5}, "sites": [["K", "4e", 0.1753, 0.177, 0.0584], ["Sc", "4e", 0.2344, 0.5986, 0.2585], ["P", "4e", 0.1332, 0.5982, 0.8251], ["P", "4e", 0.443, 0.6395, 0.6919], ["O", "4e", 0.0073, 0.0041, 0.2208], ["O", "4e", 0.0777, 0.7307, 0.7506], ["O", "4e", 0.1428, 0.5924, 0.0058], ["O", "4e", 0.325, 0.6112, 0.5166], ["O", "4e", 0.3406, 0.5668, 0.8125], ["O", "4e", 0.3632, 0.0809, 0.7678], ["O", "4e", 0.4547, 0.7193, 0.2401]], "relaxed_in": "r²SCAN", "starting_structure": "a measured one from the Crystallography Open Database"}, "ground_state": {"method": "r²SCAN", "program": "dft", "energy_above_hull_meV_per_atom": 0, "magnetic_order": "none"}, "notes_on_the_results": {"notes": ["Without the coupling, neither edge is a threefold level that lies clear of the other bands, so no split-off energy is given."]}, "run_times": {"this_property": ["r²SCAN+SOC single point with band energies (44 atoms, 20 k-points, with a search for the band edges over many further k-points): 46 s on 16 vCPUs (AMD EPYC)."]}}